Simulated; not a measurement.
{"formula": "Ba2Ag3AuSn4", "space_group": "P-4m2", "property": "relaxed structure and formation energy", "method": {"name": "r²SCAN", "program": "dft", "known_error": "On alloys and other crystals with few anions or none in our tests, it missed measured formation enthalpies by 0.05 eV per atom and volumes by 1.5% on average. Its competing phases and elements may have used any of our builds. Put on one zero, their energies agreed within 0.13 meV per atom in nine of ten, but about one magnetic run in fifty ended in another state."}, "notes": ["A learned potential took the relaxation's first steps, and DFT finished it. No distortion of lower symmetry was looked for, except any that an order of spins or orbitals brings, so the crystal may be unstable against one.", "The values with spin–orbit coupling rest on a further run, with no atom moved. All the others leave it out.", "The hull is built from a list of measured and predicted phases of these elements, in the same method. Most of those were relaxed by a learned potential and then loosely by DFT, which in a few left the potential's cell as it was.", "In our tests the cohesive energies of 22 transition metals missed by 0.4 eV per atom on average, and a compound carries its elements' errors in proportion.", "The states at the Fermi level are averaged over about 0.1 eV.", "A label such as Ag1 counts that element's sites, in the structure's order.", "The formation energy is relative to bcc Ba, fcc Ag, fcc Au and grey Sn.", "Our list of phases has no other structure of this formula, so none was compared.", "r²SCAN puts grey tin, the reference for Sn, about 0.1 eV per atom too far below white tin, the metal (against the real difference in Mehl et al., arXiv:2010.07168). So a metal's formation energy can be about 0.1 eV too high for each Sn atom, as our fit to measured intermetallics also finds, with a wide scatter. That changes its energy above the hull only where elemental Sn is a competing phase."], "structure": {"cell": {"a": 4.821, "c": 11.501}, "sites": [["Ba", "2g", 0, 0.5, 0.2427], ["Ag", "1a", 0, 0, 0], ["Ag", "2g", 0, 0.5, 0.6347], ["Au", "1b", 0.5, 0.5, 0], ["Sn", "1c", 0.5, 0.5, 0.5], ["Sn", "1d", 0, 0, 0.5], ["Sn", "2g", 0, 0.5, 0.8768]], "relaxed_in": "r²SCAN", "before_relaxation": {"source": "a calculated one from the Alexandria database", "space_group": "P-4m2", "cell": {"a": 4.882, "c": 11.505}, "sites": [["Ba", "2g", 0, 0.5, 0.2418], ["Ag", "1a", 0, 0, 0], ["Ag", "2g", 0, 0.5, 0.6339], ["Au", "1b", 0.5, 0.5, 0], ["Sn", "1c", 0.5, 0.5, 0.5], ["Sn", "1d", 0, 0, 0.5], ["Sn", "2g", 0, 0.5, 0.8771]]}}, "values": {"formation_energy_eV_per_atom": -0.459, "energy_above_hull_meV_per_atom": 27, "cohesive_energy_eV_per_atom": 3.37, "band_gap_eV": 0.0, "states_at_fermi_level_per_eV_per_atom": 0.45, "unenhanced_sommerfeld_coefficient_mJ_per_K2_per_mol_of_atoms": 1.07, "density_g_per_cm3": 7.89, "volume_Å3_per_atom": 26.73, "magnetic_order": "none", "formation_energy_with_spin_orbit_eV_per_atom": -0.461, "band_gap_with_spin_orbit_eV": 0.0, "states_at_fermi_level_with_spin_orbit_per_eV_per_atom": 0.45, "dimensions_of_bonding": 3, "is_polar": false, "nearest_neighbours_Å": {"Ag–Sn": 2.78, "Au–Sn": 2.8, "Ba–Sn": 3.68}, "neighbours": {"Ba": "8 Sn (4 at 3.68 and 4 at 3.82 Å), 6 Ag at 3.69 Å and 2 Au at 3.69 Å [1 more Sn at 4.21 Å]", "Ag1": "4 Sn at 2.80 Å, 4 Au at 3.41 Å and 4 Ba at 3.69 Å", "Ag2": "5 Sn (1 at 2.78 and 4 at 2.87 Å) and 4 Ba at 3.69 Å", "Au": "4 Sn at 2.80 Å, 4 Ag at 3.41 Å and 4 Ba at 3.69 Å", "Sn1 and Sn2": "4 Ag at 2.87 Å, 4 Sn at 3.41 Å and 4 Ba at 3.82 Å [distorted cuboctahedron]", "Sn3": "3 Ag (1 at 2.78 and 2 at 2.80 Å), 2 Au at 2.80 Å and 4 Ba at 3.68 Å [1 more Ba at 4.21 Å]"}, "lowest_mixture_of_other_formulas": [{"formula": "BaAg2Sn2", "space_group": "I4/mmm", "share_of_atoms": 0.5, "formation_energy_eV_per_atom": -0.432, "structure_is_from": "the Materials Project"}, {"formula": "BaAuSn2", "space_group": "Cmcm", "share_of_atoms": 0.4, "formation_energy_eV_per_atom": -0.675, "structure_is_by_analogy": true}, {"formula": "Ag", "share_of_atoms": 0.1}], "energy_above_that_mixture_meV_per_atom": 27}, "notes_on_the_results": {"notes": ["No lower state came from starting with parallel or opposed spins."]}, "run_times": {"relaxation_and_ground_state": ["The learned potential PET-MAD, first guess at the structure, which DFT may not use (10 atoms): 13 s on 4 vCPUs (Intel Xeon).", "r²SCAN single point, 9 runs (10 atoms): from 12 s (128 k-points, light settings) to 29 s (150 k-points, spin-polarised, light settings) on 4 vCPUs (AMD EPYC), summing to 3.2 min.", "r²SCAN single point, 3 runs (20 atoms, spin-polarised, light settings): from 17 s (64 k-points) to 35 s (75 k-points) on 16 vCPUs (AMD EPYC), summing to 72 s.", "r²SCAN relaxation (10 atoms, 144 k-points, 5 steps): 13 s on 16 vCPUs (AMD EPYC).", "r²SCAN single point with band energies (10 atoms, 192 k-points, bands at 104 k-points): 16 s on 16 vCPUs (AMD EPYC).", "r²SCAN single point with density of states (10 atoms, 72 k-points, 576-point k-mesh for the density of states): 30 s on 4 vCPUs (AMD EPYC).", "r²SCAN+SOC single point with density of states (10 atoms, 72 k-points, 576-point k-mesh for the density of states): 46 s on 16 vCPUs (AMD EPYC).", "Together these used 55 vCPU-minutes."]}}